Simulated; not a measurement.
{"formula": "CaAu2S2", "space_group": "I4_1/amd", "property": "electric field gradients and quadrupole couplings", "method": {"name": "r²SCAN", "program": "dft", "known_error": "These runs use's own PAW data, which differ from the ground state's."}, "notes": ["The gradients are for atoms at rest. Vzz is the tensor's principal value of largest size. A coupling is the size of eQVzz/h, for the isotope's tabulated quadrupole moment Q (Stone, IAEA, INDC(NDS)-0833, 2021).", "Spin–orbit coupling is left out, which can move the gradients at and beside Au. In our tests it moved some heavy elements' by next to nothing, and Bi's in Bi₂Se₃ by over half.", "The remaining notes are on the crystal's structure and ground state.", "The gap in r²SCAN is typically 20 to 30% too narrow, by our tests.", "With spin–orbit coupling a gap in r²SCAN is usually too narrow, so it needn't be nearer the real one than the gap without."], "values": {"sites": {"Ca": {"Vzz_1e21_V_per_m2": -0.55, "asymmetry": 0.0, "isotope": "43Ca", "quadrupole_coupling_size_MHz": 0.539, "highest_NQR_line_MHz": 0.115}, "Au": {"Vzz_1e21_V_per_m2": -46.1, "asymmetry": 0.36, "Vzz_axis": "towards a neighbouring S", "isotope": "197Au", "quadrupole_coupling_size_MHz": 610, "highest_NQR_line_MHz": 312}, "S": {"Vzz_1e21_V_per_m2": -7.54, "asymmetry": 0.39, "isotope": "33S", "quadrupole_coupling_size_MHz": 12.7, "highest_NQR_line_MHz": 6.48}}}, "structure": {"origin_choice": 2, "cell": {"a": 6.012, "c": 12.358}, "sites": [["Ca", "4a", 0, 0.75, 0.125], ["Au", "8d", 0, 0, 0.5], ["S", "8e", 0, 0.25, 0.1069]], "relaxed_in": "r²SCAN", "starting_structure": "a guess, made by putting other elements into another crystal's structure, and relaxing or resizing it with learned potentials"}, "ground_state": {"method": "r²SCAN", "program": "dft", "energy_above_hull_meV_per_atom": 82, "magnetic_order": "none"}, "notes_on_the_results": {"notes": ["By Löwdin's projections in the DFT code, Au's d orbitals hold 9.69 electrons, and dxy + dx²−y² − (dxz + dyz)/2 − dz² is +0.22, with z along the axis of Vzz. These counts move charge from anions to cations, so they compare only between sites with like neighbours, and to about 0.03 electron. A positive imbalance makes Vzz more positive, but uneven p orbitals, which aren't counted, often outweigh it.", "The gradient at Au is less sure than the known error says. Those of linear gold(I) were 11 to 38% too small, and those of square-planar gold(III) up to 1.9 mm/s off, most of all where the measured one is near zero."]}, "run_times": {"this_property": ["r²SCAN single point with electric field gradients (10 atoms, 200 k-points): 29 s on 4 vCPUs (Intel Xeon).", "r²SCAN single point (10 atoms, 200 k-points): 12 s on 4 vCPUs (AMD EPYC).", "Together these used 2.7 vCPU-minutes."]}}